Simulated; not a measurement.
{"formula": "LaMgRhSi2", "space_group": "I-4m2", "property": "relaxed structure and formation energy", "method": {"name": "r²SCAN", "program": "dft", "known_error": "On alloys and other crystals with few anions or none in our tests, it missed measured formation enthalpies by 0.05 eV per atom and volumes by 1.5% on average. Its competing phases and elements may have used any of our builds. Put on one zero, their energies agreed within 0.13 meV per atom in nine of ten, but about one magnetic run in fifty ended in another state."}, "notes": ["A learned potential took the relaxation's first steps, and DFT finished it. No distortion of lower symmetry was looked for, except any that an order of spins or orbitals brings, so the crystal may be unstable against one.", "The hull is built from a list of measured and predicted phases of these elements, in the same method. Most of those were relaxed by a learned potential and then loosely by DFT, which in a few left the potential's cell as it was.", "In our tests the cohesive energies of 22 transition metals missed by 0.4 eV per atom on average, and a compound carries its elements' errors in proportion.", "The states at the Fermi level are averaged over about 0.1 eV.", "The formation energy is relative to double hcp La, hcp Mg, fcc Rh and diamond Si.", "Our list of phases has no other structure of this formula, so none was compared."], "structure": {"cell": {"a": 4.167, "c": 10.858}, "sites": [["La", "2a", 0, 0, 0], ["Mg", "2c", 0, 0.5, 0.25], ["Rh", "2d", 0, 0.5, 0.75], ["Si", "4e", 0, 0, 0.3881]], "relaxed_in": "r²SCAN", "before_relaxation": {"source": "a calculated one from the Open Quantum Materials Database", "space_group": "I-4m2", "cell": {"a": 4.17, "c": 10.898}, "sites": [["La", "2a", 0, 0, 0], ["Mg", "2c", 0, 0.5, 0.25], ["Rh", "2d", 0, 0.5, 0.75], ["Si", "4e", 0, 0, 0.389]]}}, "values": {"formation_energy_eV_per_atom": -0.779, "energy_above_hull_meV_per_atom": 49, "cohesive_energy_eV_per_atom": 4.86, "band_gap_eV": 0.0, "states_at_fermi_level_per_eV_per_atom": 0.35, "unenhanced_sommerfeld_coefficient_mJ_per_K2_per_mol_of_atoms": 0.82, "density_g_per_cm3": 5.68, "volume_Å3_per_atom": 18.85, "magnetic_order": "none", "dimensions_of_bonding": 3, "is_polar": false, "nearest_neighbours_Å": {"Si–Si": 2.43, "Mg–Si": 2.57, "Rh–Si": 2.57, "La–Si": 3.19}, "neighbours": {"La": "8 Si at 3.19 Å, 4 Mg at 3.42 Å and 4 Rh at 3.42 Å", "Mg": "4 Si at 2.57 Å, 4 Rh at 2.95 Å and 4 La at 3.42 Å", "Rh": "4 Si at 2.57 Å, 4 Mg at 2.95 Å and 4 La at 3.42 Å", "Si": "1 Si at 2.43 Å, 2 Mg at 2.57 Å, 2 Rh at 2.57 Å and 4 La at 3.19 Å"}, "lowest_mixture_of_other_formulas": [{"formula": "LaMg2Si2", "space_group": "P4/mmm", "share_of_atoms": 0.5, "formation_energy_eV_per_atom": -0.527, "structure_is_from": "the Materials Project"}, {"formula": "LaRh2Si2", "space_group": "I4/mmm", "share_of_atoms": 0.5, "formation_energy_eV_per_atom": -1.129, "structure_is_from": "the Materials Project"}], "energy_above_that_mixture_meV_per_atom": 49}, "notes_on_the_results": {"notes": ["No lower state came from starting with parallel or opposed spins."]}, "run_times": {"relaxation_and_ground_state": ["The learned potential PET-MAD, first guess at the structure, which DFT may not use (5 atoms): 10 s on 4 vCPUs (Intel Xeon).", "r²SCAN single point, 10 runs: from 6 s (5 atoms, 392 k-points, light settings) to 17 s (10 atoms, 200 k-points, spin-polarised, light settings) on 4 vCPUs (AMD EPYC), summing to 1.8 min.", "r²SCAN single point (10 atoms, 288 k-points, spin-polarised, light settings): 12 s on 16 vCPUs (AMD EPYC).", "r²SCAN relaxation (5 atoms, 400 k-points, 4 steps): 13 s on 4 vCPUs (AMD EPYC).", "r²SCAN single point with band energies (5 atoms, 512 k-points, bands at 187 k-points): 19 s on 4 vCPUs (AMD EPYC).", "Together these used 13 vCPU-minutes."]}}